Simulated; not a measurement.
{"formula": "Ba3GaSb2O9", "space_group": "P-3m1", "property": "relaxed structure and formation energy", "method": {"name": "r²SCAN", "program": "dft", "known_error": "On oxides and halides in our tests, it missed measured formation enthalpies by 0.07 eV per atom and volumes by 1% on average. Its competing phases and elements may have used any of our builds. Put on one zero, their energies agreed within 0.13 meV per atom in nine of ten, but about one magnetic run in fifty ended in another state."}, "notes": ["A learned potential took the relaxation's first steps, and DFT finished it. No distortion of lower symmetry was looked for, except any that an order of spins or orbitals brings, so the crystal may be unstable against one.", "The values with spin–orbit coupling rest on a further run, with no atom moved. All the others leave it out.", "The hull is built from a list of measured and predicted phases of these elements, in the same method. Most of those were relaxed by a learned potential and then loosely by DFT, which in a few left the potential's cell as it was.", "The states at the Fermi level are averaged over about 0.1 eV.", "A label such as Ba1 counts that element's sites, in the structure's order.", "The formation energy is relative to bcc Ba, α-Ga, rhombohedral Sb and O₂ molecules.", "Our list of phases has no other structure of this formula, so none was compared."], "caution": "Some of these results are doubtful; see the notes after them.", "values": {"formation_energy_eV_per_atom": -2.339, "energy_above_hull_meV_per_atom": 30, "cohesive_energy_eV_per_atom": 4.98, "band_gap_eV": 0.0, "states_at_fermi_level_per_eV_per_atom": 0.05, "unenhanced_sommerfeld_coefficient_mJ_per_K2_per_mol_of_atoms": 0.12, "density_g_per_cm3": 6.98, "volume_Å3_per_atom": 13.79, "magnetic_order": "none", "formation_energy_with_spin_orbit_eV_per_atom": -2.333, "band_gap_with_spin_orbit_eV": 0.0, "states_at_fermi_level_with_spin_orbit_per_eV_per_atom": 0.05, "dimensions_of_bonding": 3, "is_polar": false, "nearest_neighbours_Å": {"Sb–O": 2.02, "Ga–O": 2.04, "Ba–O": 2.88}, "neighbours": {"Ba1": "12 O at 2.90 Å [BaO₁₂ cuboctahedron]", "Ba2": "12 O (3 at 2.88, 6 at 2.90 and 3 at 2.93 Å) [BaO₁₂ cuboctahedron]", "Ga": "6 O at 2.04 Å [GaO₆ octahedron]", "Sb": "6 O (3 at 2.02 and 3 at 2.09 Å) [SbO₆ octahedron]", "O1": "2 Sb at 2.09 Å (180° apart) and 4 Ba (2 at 2.90 and 2 at 2.93 Å)", "O2": "1 Sb at 2.02 Å, 1 Ga at 2.04 Å (Sb–O–Ga 178°) and 4 Ba (1 at 2.88 and 3 at 2.90 Å)"}, "shortest_distances_of_other_pairs_Å": {"Ba–Sb": 3.46, "Ba–Ga": 3.54}, "lowest_mixture_of_other_formulas": [{"formula": "Ba2GaSbO6", "space_group": "Fm-3m", "share_of_atoms": 0.667, "formation_energy_eV_per_atom": -2.42, "structure_is_from": "OQMD"}, {"formula": "Ba2Sb2O5", "space_group": "Pnma", "share_of_atoms": 0.15, "formation_energy_eV_per_atom": -2.276, "structure_is_from": "the Materials Project"}, {"formula": "BaSb2O6", "space_group": "P-31m", "share_of_atoms": 0.1, "formation_energy_eV_per_atom": -2.075, "structure_is_from": "the Materials Project"}, {"formula": "Ba4Sb2O9", "space_group": "P6_3/m", "share_of_atoms": 0.083, "formation_energy_eV_per_atom": -2.485, "structure_is_by_analogy": true}], "energy_above_that_mixture_meV_per_atom": 30}, "structure": {"cell": {"a": 5.796, "c": 7.112}, "sites": [["Ba", "1a", 0, 0, 0], ["Ba", "2d", "1/3", "2/3", 0.3374], ["Ga", "1b", 0, 0, 0.5], ["Sb", "2d", "1/3", "2/3", 0.8238], ["O", "3e", 0.5, 0, 0], ["O", "6i", 0.1657, 0.8343, 0.6659]], "relaxed_in": "r²SCAN", "before_relaxation": {"source": "a calculated one from the Alexandria database", "space_group": "P-3m1", "cell": {"a": 5.869, "c": 7.201}, "sites": [["Ba", "1a", 0, 0, 0], ["Ba", "2d", "1/3", "2/3", 0.3375], ["Ga", "1b", 0, 0, 0.5], ["Sb", "2d", "1/3", "2/3", 0.8244], ["O", "3e", 0.5, 0, 0], ["O", "6i", 0.1661, 0.8339, 0.6664]]}}, "notes_on_the_results": {"notes": ["Through its 12 O, Ba1 shares faces with 6 Ba, 2 Ga and 6 Sb, and corners with 12 Ba. Through its 12 O, Ba2 shares faces with 6 Ba, 3 Ga and 5 Sb, and corners with 12 Ba. Through its 6 O, Ga shares faces with 8 Ba, and corners with 6 Sb. Through its 6 O, Sb shares faces with 8 Ba, and corners with 3 Ga and 3 Sb (Sb–O–Sb 180°).", "No moments survive from a start with parallel spins.", "By the formula's charges, its Sb has a partly filled s shell, so in the real crystal those ions may split into two valences and open a gap. In our tests BaBiO₃, SrBiO₃ and BiO₂ were metals with one Bi site, but had gaps in lower forms with two."]}, "run_times": {"relaxation_and_ground_state": ["The learned potential PET-MAD, first guess at the structure, which DFT may not use (15 atoms): 13 s on 4 vCPUs (AMD EPYC).", "r²SCAN single point, 3 runs (15 atoms): from 9 s (100 k-points, light settings) to 16 s (100 k-points, spin-polarised, light settings) on 4 vCPUs (AMD EPYC), summing to 38 s.", "r²SCAN single point (15 atoms, 525 k-points): 9 s on 16 vCPUs (AMD EPYC).", "r²SCAN relaxation (15 atoms, 243 k-points, 4 steps): 11 s on 16 vCPUs (AMD EPYC).", "r²SCAN single point with band energies (15 atoms, 288 k-points, bands at 131 k-points): 13 s on 16 vCPUs (AMD EPYC).", "r²SCAN single point with density of states (15 atoms, 100 k-points, 800-point k-mesh for the density of states): 14 s on 16 vCPUs (AMD EPYC).", "r²SCAN+SOC single point with density of states (15 atoms, 100 k-points, 800-point k-mesh for the density of states): 28 s on 16 vCPUs (AMD EPYC).", "Together these used 23 vCPU-minutes."]}}